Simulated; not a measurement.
{"formula": "EuInF6", "space_group": "Fm-3m", "property": "band gap", "method": {"name": "HSE06, without phonons or spin–orbit coupling", "program": "dft", "known_error": "We have no test on trivalent europium, whose empty 4f level may set the gap, and in our tests on three chalcogenides of divalent europium, whose gaps start from 4f levels, HSE06 was 1 to 1.5 eV narrower than the measured gap."}, "notes": ["The least direct gap is taken within one spin.", "HSE06 with spin–orbit coupling isn't set up here for magnets.", "Spin–orbit coupling, which is left out, splits a partly filled f shell, and may change this gap markedly.", "The remaining notes are on the crystal's structure and ground state.", "r²SCAN puts Eu's filled 4f levels too high, which narrows the gap of a compound of divalent Eu or closes it, and its volume can be 5% too small. It also binds trivalent Eu too weakly, by about 0.6 eV for each Eu atom beyond its usual error, in our test against measurement.", "r²SCAN can choose the wrong magnetic order, or give one to a crystal that really has none."], "caution": "The crystal's structure or ground state is in some doubt; see the notes after the results.", "values": {"band_gap_eV": 5.07, "gap_type": "indirect, but nearly direct", "least_direct_gap_eV": 5.09, "least_direct_gap_at": "L", "band_gap_with_spin_orbit_eV": null}, "structure": {"cell": {"a": 8.604}, "sites": [["Eu", "4a", 0, 0, 0], ["In", "4b", 0.5, 0.5, 0.5], ["F", "24e", 0.2589, 0, 0]], "relaxed_in": "r²SCAN", "starting_structure": "a calculated one from the Alexandria database"}, "ground_state": {"method": "r²SCAN", "program": "dft", "energy_above_hull_meV_per_atom": 68, "band_gap_eV": 0.84, "magnetic_order": "ferromagnetic", "kind_of_order_is_decided_in_this_method": false}, "notes_on_the_results": {"notes": ["Both edges belong to the majority spin.", "The remaining notes are on the crystal's structure and ground state.", "Its Eu has a moment of about 6 μB, which marks it as trivalent, or nearly so. The real trivalent ion has no moment in its ground state, since its orbital moment, which is left out here, cancels its spin. r²SCAN also puts its one empty majority-spin 4f level at or just above the Fermi level, which closes any real gap or makes it far too narrow.", "The magnetic order is undecided, since the lowest states are too close to rank with confidence.", "The gap depends on the order: in r²SCAN and on the same k-points, another state, with opposed spins and no net moment, has a gap that is 0.07 eV wider.", "A distortion to a lower symmetry strains the crystal by up to 1.6% and shifts atoms by up to 0.02 Å, which is averaged out in the structure that is given."]}, "run_times": {"this_property": ["HSE06 single point with band energies (8 atoms, 50 k-points, bands at 2 k-points, spin-polarised): 24 s on 16 vCPUs (Intel Xeon)."]}}